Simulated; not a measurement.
{"series": "Ions by the loss of H from MHEt2, in the gas", "what_changes": "the central atom, M", "about": "These values are gathered from the members' own records, and the series may have further members that aren't given here. A pair of members is compared in the methods that have both. The methods disagree on it if two put it in opposite orders, each by more than any stated margin, and it's otherwise too close to tell if one is within that margin. Signs are counted likewise. A percentage is null where the mean size is within the margin. Agreement between methods doesn't show that they're right.", "quantities": [{"quantity": "the threshold at 0 K of dissociative attachment, with the electron on what is lost, in eV", "methods_and_checks": ["A threshold is the least energy that an electron has to bring for the parts at rest, with no barrier or resonance calculated, and a negative one means that the step gives out energy. Single points in PySCF, in a triple-zeta basis with diffuse functions (quadruple zeta for CCSD(T)), on ωB97X-D3(BJ) structures, with a shared spin–orbit shift and, unless the value is vertical, zero-point energy. A member may never have been made. Each ion has the lowest form that any start reached. Other isomers weren't searched for, and may lie lower. Thresholds of attachment aren't checked against measurements."], "members": [{"member": "e⁻ + ScHEt2 → ScEt2 + H⁻", "note": "ScHEt2 has 2 further Sc–C contacts at a bonding distance (2.55 Å) and 2 further Sc–H contacts at a bonding distance (2.23 Å).", "ωB97M-V": 2.53, "PBE0-D3(BJ)": 2.5, "r²SCAN-D4": 2.52, "B2GP-PLYP-D3(BJ)": 2.68, "CCSD(T)": 2.63}, {"member": "e⁻ + YHEt2 → YEt2 + H⁻", "note": "YHEt2 has 2 further Y–C contacts at a bonding distance (2.70 Å) and 2 further Y–H contacts at a bonding distance (2.35, 2.36 Å). YEt2 has 2 further Y–C contacts at a bonding distance (2.75 Å) and 2 further Y–H contacts at a bonding distance (2.38 Å).", "ωB97M-V": 2.47, "PBE0-D3(BJ)": 2.39, "r²SCAN-D4": 2.35, "B2GP-PLYP-D3(BJ)": 2.55, "CCSD(T)": 2.42}, {"member": "e⁻ + LaHEt2 → LaEt2 + H⁻", "note": "LaHEt2 has 2 further La–C contacts at a bonding distance (2.90 Å) and 2 further La–H contacts at a bonding distance (2.46 Å). LaEt2 has 2 further La–C contacts at a bonding distance (2.89 Å) and 2 further La–H contacts at a bonding distance (2.51 Å).", "ωB97M-V": 2.35, "PBE0-D3(BJ)": 2.29, "r²SCAN-D4": 2.22, "B2GP-PLYP-D3(BJ)": 2.39, "CCSD(T)": 2.24}, {"member": "e⁻ + BHEt2 → BEt2 + H⁻", "ωB97M-V": 3.69, "PBE0-D3(BJ)": 3.63, "r²SCAN-D4": 3.51, "B2GP-PLYP-D3(BJ)": 3.82, "CCSD(T)": 3.69}, {"member": "e⁻ + AlHEt2 → AlEt2 + H⁻", "ωB97M-V": 2.91, "PBE0-D3(BJ)": 2.8, "r²SCAN-D4": 2.75, "B2GP-PLYP-D3(BJ)": 3.0, "CCSD(T)": 2.89}, {"member": "e⁻ + GaHEt2 → GaEt2 + H⁻", "ωB97M-V": 2.64, "PBE0-D3(BJ)": 2.67, "r²SCAN-D4": 2.61, "B2GP-PLYP-D3(BJ)": 2.81, "CCSD(T)": 2.71}, {"member": "e⁻ + InHEt2 → InEt2 + H⁻", "ωB97M-V": 2.26, "PBE0-D3(BJ)": 2.26, "r²SCAN-D4": 2.16, "B2GP-PLYP-D3(BJ)": 2.37, "CCSD(T)": 2.27}, {"member": "e⁻ + SiHEt2 → SiEt2 + H⁻", "ωB97M-V": 1.91, "PBE0-D3(BJ)": 2.29, "r²SCAN-D4": 2.35, "B2GP-PLYP-D3(BJ)": 2.29, "CCSD(T)": 2.06}, {"member": "e⁻ + GeHEt2 → GeEt2 + H⁻", "ωB97M-V": 1.5, "PBE0-D3(BJ)": 1.75, "r²SCAN-D4": 1.78, "B2GP-PLYP-D3(BJ)": 1.77, "CCSD(T)": 1.61}, {"member": "e⁻ + SnHEt2 → SnEt2 + H⁻", "ωB97M-V": 1.23, "PBE0-D3(BJ)": 1.39, "r²SCAN-D4": 1.41, "B2GP-PLYP-D3(BJ)": 1.37, "CCSD(T)": 1.25}], "agreement": {"margin": 0.05, "all methods": {"on_each_member's_sign": {"agree": 10, "disagree": 0}, "on_each_pair's_order": {"agree": 41, "disagree": 2, "too_close_to_tell": 2}}, "PBE0-D3(BJ) against ωB97M-V": {"on_each_member's_sign": {"agree": 10, "disagree": 0}, "on_each_pair's_order": {"agree": 42, "disagree": 0, "too_close_to_tell": 3}, "mean_difference": 0.048, "mean_absolute_difference_as_percent_of_the_mean_size": 4.9, "mean_absolute_difference_in_changes_between_members_as_percent_of_their_mean_size": 22.2}, "r²SCAN-D4 against ωB97M-V": {"on_each_member's_sign": {"agree": 10, "disagree": 0}, "on_each_pair's_order": {"agree": 42, "disagree": 2, "too_close_to_tell": 1}, "mean_difference": 0.017, "mean_absolute_difference_as_percent_of_the_mean_size": 6.9, "mean_absolute_difference_in_changes_between_members_as_percent_of_their_mean_size": 29.0}, "B2GP-PLYP-D3(BJ) against ωB97M-V": {"on_each_member's_sign": {"agree": 10, "disagree": 0}, "on_each_pair's_order": {"agree": 44, "disagree": 0, "too_close_to_tell": 1}, "mean_difference": 0.156, "mean_absolute_difference_as_percent_of_the_mean_size": 6.6, "mean_absolute_difference_in_changes_between_members_as_percent_of_their_mean_size": 13.4}, "CCSD(T) against ωB97M-V": {"on_each_member's_sign": {"agree": 10, "disagree": 0}, "on_each_pair's_order": {"agree": 44, "disagree": 0, "too_close_to_tell": 1}, "mean_difference": 0.028, "mean_absolute_difference_as_percent_of_the_mean_size": 2.7, "mean_absolute_difference_in_changes_between_members_as_percent_of_their_mean_size": 11.7}}}, {"quantity": "the threshold at 0 K of dissociative ionisation, in eV", "methods_and_checks": ["A threshold is the least energy that an electron has to bring for the parts at rest, with no barrier or resonance calculated, and a negative one means that the step gives out energy. Single points in PySCF, in a triple-zeta basis with diffuse functions (quadruple zeta for CCSD(T)), on ωB97X-D3(BJ) structures, with a shared spin–orbit shift and, unless the value is vertical, zero-point energy. A member may never have been made. Each ion has the lowest form that any start reached. Other isomers weren't searched for, and may lie lower. The check that follows covers only the members that are marked as within it. On 16 measured thresholds of dissociative ionisation (of halomethanes, three hydrides and three carbonyls), ωB97M-V is off by a mean of 0.25 eV (2.1%), which passes the limit of 3% that was set beforehand, as do its trends."], "members": [{"member": "e⁻ + ScHEt2 → ScEt2⁺ (rearranged) + H + 2 e⁻", "note": "ScHEt2 has 2 further Sc–C contacts at a bonding distance (2.55 Å) and 2 further Sc–H contacts at a bonding distance (2.23 Å). ScEt2⁺ has 2 new Sc–C contacts at a bonding distance (2.35 Å). So this value isn't comparable with an intact ion's.", "ωB97M-V": 8.54, "PBE0-D3(BJ)": 8.35, "r²SCAN-D4": 8.35, "B2GP-PLYP-D3(BJ)": 8.47, "CCSD(T)": 8.6}, {"member": "e⁻ + YHEt2 → YEt2⁺ + H + 2 e⁻", "note": "YHEt2 has 2 further Y–C contacts at a bonding distance (2.70 Å) and 2 further Y–H contacts at a bonding distance (2.35, 2.36 Å).", "ωB97M-V": 8.29, "PBE0-D3(BJ)": 8.1, "r²SCAN-D4": 8.12, "B2GP-PLYP-D3(BJ)": 8.17, "CCSD(T)": 8.3}, {"member": "e⁻ + LaHEt2 → LaEt2⁺ + H + 2 e⁻", "note": "LaHEt2 has 2 further La–C contacts at a bonding distance (2.90 Å) and 2 further La–H contacts at a bonding distance (2.46 Å).", "ωB97M-V": 7.66, "PBE0-D3(BJ)": 7.5, "r²SCAN-D4": 7.54, "B2GP-PLYP-D3(BJ)": 7.54, "CCSD(T)": 7.63}, {"member": "e⁻ + BHEt2 → BEt2⁺ + H + 2 e⁻", "ωB97M-V": 10.19, "PBE0-D3(BJ)": 10.13, "r²SCAN-D4": 10.16, "B2GP-PLYP-D3(BJ)": 10.17, "CCSD(T)": 10.34}, {"member": "e⁻ + AlHEt2 → AlEt2⁺ + H + 2 e⁻", "ωB97M-V": 9.57, "PBE0-D3(BJ)": 9.46, "r²SCAN-D4": 9.58, "B2GP-PLYP-D3(BJ)": 9.5, "CCSD(T)": 9.68}, {"member": "e⁻ + GaHEt2 → GaEt2⁺ + H + 2 e⁻", "ωB97M-V": 9.16, "PBE0-D3(BJ)": 9.01, "r²SCAN-D4": 9.14, "B2GP-PLYP-D3(BJ)": 9.05, "CCSD(T)": 9.25}, {"member": "e⁻ + InHEt2 → InEt2⁺ + H + 2 e⁻", "ωB97M-V": 8.7, "PBE0-D3(BJ)": 8.49, "r²SCAN-D4": 8.57, "B2GP-PLYP-D3(BJ)": 8.5, "CCSD(T)": 8.69}, {"member": "e⁻ + SiHEt2 → SiEt2⁺ + H + 2 e⁻", "ωB97M-V": 10.21, "PBE0-D3(BJ)": 10.18, "r²SCAN-D4": 10.25, "B2GP-PLYP-D3(BJ)": 10.26, "CCSD(T)": 10.42}, {"member": "e⁻ + GeHEt2 → GeEt2⁺ + H + 2 e⁻", "ωB97M-V": 9.83, "PBE0-D3(BJ)": 9.76, "r²SCAN-D4": 9.87, "B2GP-PLYP-D3(BJ)": 9.81, "CCSD(T)": 10.02}, {"member": "e⁻ + SnHEt2 → SnEt2⁺ + H + 2 e⁻", "ωB97M-V": 9.37, "PBE0-D3(BJ)": 9.22, "r²SCAN-D4": 9.31, "B2GP-PLYP-D3(BJ)": 9.23, "CCSD(T)": 9.44}], "agreement": {"margin": 0.05, "all methods": {"on_each_member's_sign": {"agree": 10, "disagree": 0}, "on_each_pair's_order": {"agree": 43, "disagree": 0, "too_close_to_tell": 2}}, "PBE0-D3(BJ) against ωB97M-V": {"on_each_member's_sign": {"agree": 10, "disagree": 0}, "on_each_pair's_order": {"agree": 44, "disagree": 0, "too_close_to_tell": 1}, "mean_difference": -0.132, "mean_absolute_difference_as_percent_of_the_mean_size": 1.4, "mean_absolute_difference_in_changes_between_members_as_percent_of_their_mean_size": 7.2}, "r²SCAN-D4 against ωB97M-V": {"on_each_member's_sign": {"agree": 10, "disagree": 0}, "on_each_pair's_order": {"agree": 44, "disagree": 0, "too_close_to_tell": 1}, "mean_difference": -0.063, "mean_absolute_difference_as_percent_of_the_mean_size": 0.9, "mean_absolute_difference_in_changes_between_members_as_percent_of_their_mean_size": 10.0}, "B2GP-PLYP-D3(BJ) against ωB97M-V": {"on_each_member's_sign": {"agree": 10, "disagree": 0}, "on_each_pair's_order": {"agree": 43, "disagree": 0, "too_close_to_tell": 2}, "mean_difference": -0.082, "mean_absolute_difference_as_percent_of_the_mean_size": 1.0, "mean_absolute_difference_in_changes_between_members_as_percent_of_their_mean_size": 8.3}, "CCSD(T) against ωB97M-V": {"on_each_member's_sign": {"agree": 10, "disagree": 0}, "on_each_pair's_order": {"agree": 44, "disagree": 0, "too_close_to_tell": 1}, "mean_difference": 0.085, "mean_absolute_difference_as_percent_of_the_mean_size": 1.0, "mean_absolute_difference_in_changes_between_members_as_percent_of_their_mean_size": 9.7}}}, {"quantity": "the threshold at 0 K of dissociative attachment, with the electron on what remains, in eV", "methods_and_checks": ["A threshold is the least energy that an electron has to bring for the parts at rest, with no barrier or resonance calculated, and a negative one means that the step gives out energy. Single points in PySCF, in a triple-zeta basis with diffuse functions (quadruple zeta for CCSD(T)), on ωB97X-D3(BJ) structures, with a shared spin–orbit shift and, unless the value is vertical, zero-point energy. A member may never have been made. Each ion has the lowest form that any start reached. Other isomers weren't searched for, and may lie lower. Thresholds of attachment aren't checked against measurements."], "members": [{"member": "e⁻ + ScHEt2 → ScEt2⁻ + H", "note": "ScHEt2 has 2 further Sc–C contacts at a bonding distance (2.55 Å) and 2 further Sc–H contacts at a bonding distance (2.23 Å). In the reference determinant of CCSD(T), ScEt2⁻ is a mixture of spins (⟨S²⟩ is 0.40, against 0.00 for a pure singlet), which makes CCSD(T) less sure.", "ωB97M-V": 2.54, "PBE0-D3(BJ)": 2.42, "r²SCAN-D4": 2.47, "B2GP-PLYP-D3(BJ)": 2.41, "CCSD(T)": 2.39}, {"member": "e⁻ + YHEt2 → YEt2⁻ (rearranged) + H", "note": "YHEt2 has 2 further Y–C contacts at a bonding distance (2.70 Å) and 2 further Y–H contacts at a bonding distance (2.35, 2.36 Å). YEt2⁻ has 2 stretched or broken Y–H bonds (3.64 Å). So this value isn't comparable with an intact ion's.", "ωB97M-V": 2.42, "PBE0-D3(BJ)": 2.27, "r²SCAN-D4": 2.44, "B2GP-PLYP-D3(BJ)": 2.22, "CCSD(T)": 2.12}, {"member": "e⁻ + LaHEt2 → LaEt2⁻ (rearranged) + H", "note": "LaHEt2 has 2 further La–C contacts at a bonding distance (2.90 Å) and 2 further La–H contacts at a bonding distance (2.46 Å). LaEt2⁻ has 1 stretched or broken La–H bond (3.63 Å). So this value isn't comparable with an intact ion's.", "ωB97M-V": 2.52, "PBE0-D3(BJ)": 2.37, "r²SCAN-D4": 2.37, "B2GP-PLYP-D3(BJ)": 2.3, "CCSD(T)": 2.17}, {"member": "e⁻ + BHEt2 → BEt2⁻ + H", "ωB97M-V": 4.17, "PBE0-D3(BJ)": 4.11, "r²SCAN-D4": 4.11, "B2GP-PLYP-D3(BJ)": 4.15, "CCSD(T)": 4.04}, {"member": "e⁻ + AlHEt2 → AlEt2⁻ + H", "ωB97M-V": 2.64, "PBE0-D3(BJ)": 2.51, "r²SCAN-D4": 2.59, "B2GP-PLYP-D3(BJ)": 2.61, "CCSD(T)": 2.53}, {"member": "e⁻ + GaHEt2 → GaEt2⁻ + H", "ωB97M-V": 2.35, "PBE0-D3(BJ)": 2.3, "r²SCAN-D4": 2.33, "B2GP-PLYP-D3(BJ)": 2.33, "CCSD(T)": 2.31}, {"member": "e⁻ + InHEt2 → InEt2⁻ + H", "ωB97M-V": 1.75, "PBE0-D3(BJ)": 1.66, "r²SCAN-D4": 1.65, "B2GP-PLYP-D3(BJ)": 1.62, "CCSD(T)": 1.64}, {"member": "e⁻ + SiHEt2 → SiEt2⁻ + H", "ωB97M-V": 2.24, "PBE0-D3(BJ)": 2.23, "r²SCAN-D4": 2.26, "B2GP-PLYP-D3(BJ)": 2.29, "CCSD(T)": 2.22}, {"member": "e⁻ + GeHEt2 → GeEt2⁻ + H", "ωB97M-V": 1.69, "PBE0-D3(BJ)": 1.66, "r²SCAN-D4": 1.66, "B2GP-PLYP-D3(BJ)": 1.69, "CCSD(T)": 1.68}, {"member": "e⁻ + SnHEt2 → SnEt2⁻ + H", "ωB97M-V": 1.2, "PBE0-D3(BJ)": 1.12, "r²SCAN-D4": 1.11, "B2GP-PLYP-D3(BJ)": 1.08, "CCSD(T)": 1.11}], "agreement": {"margin": 0.05, "all methods": {"on_each_member's_sign": {"agree": 10, "disagree": 0}, "on_each_pair's_order": {"agree": 36, "disagree": 5, "too_close_to_tell": 4}}, "PBE0-D3(BJ) against ωB97M-V": {"on_each_member's_sign": {"agree": 10, "disagree": 0}, "on_each_pair's_order": {"agree": 41, "disagree": 0, "too_close_to_tell": 4}, "mean_difference": -0.087, "mean_absolute_difference_as_percent_of_the_mean_size": 3.7, "mean_absolute_difference_in_changes_between_members_as_percent_of_their_mean_size": 7.0}, "r²SCAN-D4 against ωB97M-V": {"on_each_member's_sign": {"agree": 10, "disagree": 0}, "on_each_pair's_order": {"agree": 40, "disagree": 1, "too_close_to_tell": 4}, "mean_difference": -0.053, "mean_absolute_difference_as_percent_of_the_mean_size": 2.6, "mean_absolute_difference_in_changes_between_members_as_percent_of_their_mean_size": 7.5}, "B2GP-PLYP-D3(BJ) against ωB97M-V": {"on_each_member's_sign": {"agree": 10, "disagree": 0}, "on_each_pair's_order": {"agree": 38, "disagree": 3, "too_close_to_tell": 4}, "mean_difference": -0.082, "mean_absolute_difference_as_percent_of_the_mean_size": 3.9, "mean_absolute_difference_in_changes_between_members_as_percent_of_their_mean_size": 12.6}, "CCSD(T) against ωB97M-V": {"on_each_member's_sign": {"agree": 10, "disagree": 0}, "on_each_pair's_order": {"agree": 38, "disagree": 3, "too_close_to_tell": 4}, "mean_difference": -0.131, "mean_absolute_difference_as_percent_of_the_mean_size": 5.6, "mean_absolute_difference_in_changes_between_members_as_percent_of_their_mean_size": 14.9}}}]}